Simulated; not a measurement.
{"conductor": "TiSi2 (C54)", "space_group": "Fddd", "grain_boundary": "asymmetric 82° boundary (-1 3 -2)/(-1 0 1)", "guest": "O", "series": ["4.97 guests per nm² at the asymmetric 82° boundary (-1 3 -2)/(-1 0 1) of TiSi2 (C54)"], "method_of_the_energies": "Plane-wave PAW DFT in our DFT code, at 0 K, without vibrations or spin–orbit coupling. The periodic cell has 188 atoms, and two boundaries about 16 Å apart, which an inversion makes alike. r²SCAN relaxed its atoms (to 0.015 eV/Å, on a coarser mesh, and without the program's test for saddles) and its third vector. The energies are single points on a mesh of 24 k-points in the whole zone, in a single layer along the normal, with a Gaussian smearing of 0.15 eV extrapolated to none, and with the search for lower electronic states on. Those in PBEsol and RPBE are on r²SCAN's structures, scaled evenly to each method's own bulk volume. The plane waves fade out smoothly around 540 eV in r²SCAN, 510 eV in PBEsol and 510 eV in RPBE. The segregation energy is the mean cost of moving a guest to the boundary from the perfect crystal, so a negative one favours the boundary. In the perfect crystal the guest is taken as an added atom, and has the lowest of 3 forms that r²SCAN relaxed, in holes that a learned potential proposed. That cell is fixed, and has 144 sites and 66 k-points. Any of the host's formula units that are gained or lost count at the bulk's energy. The clean boundary has the same cutoffs and k-points.", "method_of_the_resistance": "Landauer transmission at zero bias between two semi-infinite perfect crystals, from plane-wave PAW DFT in our DFT code, in r²SCAN, PBEsol and LAK (the meta-GGA of Lebeda, Aschebrock and Kümmel), all on one structure. The junction's potential comes from a slab of 262 atoms, with about 15 Å or more of each crystal, k-points that span 38 Å or more, a Gaussian smearing of 0.1 eV and no search for lower electronic states. Each crystal's potential comes from a bulk run of its own. The plane waves fade out smoothly around 540 eV in r²SCAN, 510 eV in PBEsol and 570 eV in LAK. The conductance per area, G, is averaged over the electrons' energies at 300 K, with the atoms at rest, and is summed over 62 inequivalent k-points in r²SCAN, on a fixed mesh of 12×10. With G₁ and G₂ the perfect crystals' ballistic conductances, the specific resistance is 1/G − (1/G₁ + 1/G₂)/2, a formula that takes the arriving electrons' directions to be randomised. 1 fΩ m² is 10⁻¹⁵ Ω m². The junction is one boundary of the periodic cell, cut midway to the next on each side, and not relaxed again. The program's second, refined self-consistent run was left out.", "structure_found_by": "The clean boundary is the lowest that r²SCAN relaxed after a search on learned potentials. Each of its repeats was given 4 guests. 4 independent searches, and one more from their best, made 9,131 trials on the learned PET-MAD-XS, many with annealing, that varied the guests' places and the host's atoms. The learned PET-MAD ranked the best, and another learned potential annealed the lowest again. r²SCAN relaxed 19 candidates, and this is the lowest that ended soundly, as the relaxation's mesh ranked them. No larger repeat was tried, and the search kept the boundary to a layer about 10 Å thick. The host could rebuild, so the added resistance includes any change of the host's own form, and the segregation energy any gain that the clean boundary's search had missed.", "tests": "For three lone O and C atoms at such boundaries in Ru and Cu, finer meshes at the boundary changed the segregation energy by at most 0.025 eV (2.5%). A finer sum over k-points, with 15 Å of each crystal in place of 11, changed the added resistance by at most 3% of itself. Thicker grains weren't tested with a guest. Without one, grains about 1.7 times as thick changed the resistance by 7% in MoSi2, by 4% in Cu and by under 2% in seven other conductors. On 15 ordered grain boundaries in 11 conductors, 25 Å of each crystal in the slab changed the resistance by at most 0.5%. As a second code, SIESTA with TBtrans repeated 21 of our smaller general boundaries and faults in PBEsol, on the same structures and by the same formula. Of those, 9 had guests, and all were drawn at random. Our DFT code's whole resistance differed from SIESTA's by a median 0.9%, and by at most 19%.", "lab_check": "We found no usable measurement of what a known amount of an impurity adds to a boundary's resistance. On elemental metals' clean boundaries this method missed its lab check, as in earlier studies, since real polycrystals resisted up to several times as much. These energies haven't been compared with measurements.", "geometry": {"chosen": "At random, from the boundaries with unlike planes on the two sides that fit a small periodic cell, are turned by over 15° and lie over 10° from a symmetric one. It stands for a general boundary, but isn't a draw from a real film's.", "lower grain": {"plane": "(-1 3 -2)", "along_x": "[-3 -1 0]"}, "upper grain": {"plane": "(-1 0 1)", "along_x": "[0 -1 0]"}, "disorientation_deg": 82, "that_smallest_equivalent_rotation's_axis_from_the_boundary's_normal_deg": 90, "largest_strain_of_either_grain_in_the_plane_percent": 0.24, "r²SCAN_lattice_constants_A": [4.779, 8.228, 8.521]}, "doubts": ["Some of these results are doubtful; see the notes after them."], "guests_per_nm2": 4.97, "segregation_energy_eV": {"r²SCAN": -2.07, "PBEsol": -1.81, "RPBE": -1.93}, "resistance": {"r²SCAN": {"specific_resistance_fOhm_m2": 2.41, "conductance_per_fOhm_m2": 0.2513, "perfect_crystal's_ballistic_conductance_per_fOhm_m2": {"lower grain": 0.629, "upper grain": 0.645}, "percent_of_channels_reflected": {"lower grain": 60.1, "upper grain": 61.0}, "percent_that_must_reflect_for_want_of_a_channel_at_the_same_wavevector_of_this_cell": {"lower grain": 8.0, "upper grain": 10.0}, "change_in_the_resistance_on_every_other_k_point_percent": 0.8}, "PBEsol": {"specific_resistance_fOhm_m2": 2.41, "conductance_per_fOhm_m2": 0.2515, "perfect_crystal's_ballistic_conductance_per_fOhm_m2": {"lower grain": 0.629, "upper grain": 0.645}, "percent_of_channels_reflected": {"lower grain": 60.0, "upper grain": 61.0}, "percent_that_must_reflect_for_want_of_a_channel_at_the_same_wavevector_of_this_cell": {"lower grain": 7.0, "upper grain": 9.0}, "change_in_the_resistance_on_every_other_k_point_percent": 1.5}, "LAK": {"specific_resistance_fOhm_m2": 2.38, "conductance_per_fOhm_m2": 0.2535, "perfect_crystal's_ballistic_conductance_per_fOhm_m2": {"lower grain": 0.634, "upper grain": 0.649}, "percent_of_channels_reflected": {"lower grain": 60.0, "upper grain": 60.9}, "percent_that_must_reflect_for_want_of_a_channel_at_the_same_wavevector_of_this_cell": {"lower grain": 8.0, "upper grain": 10.0}, "change_in_the_resistance_on_every_other_k_point_percent": 0.8}}, "its_range_across_methods_as_percent_of_their_mean": 1.0, "resistivity_that_one_such_boundary_across_a_line_every_10_nm_would_add_uOhm_cm": {"r²SCAN": 24.1, "PBEsol": 24.1, "LAK": 23.8}, "the_clean_boundary": {"r²SCAN_energy_J_m2": 1.03, "specific_resistance_fOhm_m2": {"r²SCAN": 2.01, "PBEsol": 2.01, "LAK": 1.97}}, "added_resistance": {"fOhm_m2": {"r²SCAN": 0.4, "PBEsol": 0.4, "LAK": 0.41}, "as_percent_of_the_clean": {"r²SCAN": 20.0, "PBEsol": 19.7, "LAK": 20.8}, "agreement": "Every method has the resistance rise.", "fOhm_m2_on_every_other_k_point": {"r²SCAN": 0.37, "PBEsol": 0.37, "LAK": 0.38}}, "the_boundary": {"about": "In r²SCAN, against the perfect crystal with as many atoms. An atom is disturbed if its dozen or so nearest neighbours lie, as a root mean square, over 0.25 Å from their places on either side, where one of the wrong element counts as missing. Those counts, the distances and the holes are of the host's atoms alone. A guest's neighbours reach to 1.25 times its shortest bond to another element, allowing for the atoms' sizes.", "guests": [{"height_over_the_boundary's_plane_A": -0.1, "neighbours_A": [["Si", 1.68], ["Si", 1.7], ["Ti", 2.14]], "Voronoi_volume_A3": 12.3, "Bader_charge_e": -1.68}, {"height_over_the_boundary's_plane_A": 1.7, "neighbours_A": [["Si", 1.73], ["Si", 1.81], ["Ti", 2.23], ["Ti", 2.29]], "Voronoi_volume_A3": 11.1, "Bader_charge_e": -1.68}, {"height_over_the_boundary's_plane_A": -0.1, "neighbours_A": [["Si", 1.72], ["Ti", 1.99], ["Ti", 2.11], ["Ti", 2.21]], "Voronoi_volume_A3": 12.1, "Bader_charge_e": -1.5}, {"height_over_the_boundary's_plane_A": -0.2, "neighbours_A": [["Ti", 1.9], ["Ti", 1.95], ["Ti", 2.02]], "Voronoi_volume_A3": 13.6, "Bader_charge_e": -1.22}], "the_guest_in_the_bulk": {"sort": "an added atom", "neighbours_A": [["Si", 1.75], ["Si", 1.75], ["Ti", 1.94], ["Ti", 2.35], ["Ti", 2.35]], "Voronoi_volume_A3": 9.5, "Bader_charge_e": -1.71}, "with_the_guests": {"repeat's_area_A2": 80.5, "excess_volume_A3_per_A2": 0.56, "disturbed_atoms_per_nm2": 43.5, "thickness_of_their_layer_A": 6.5, "change_in_pairs_within_2.99_A_per_nm2": {"Si–Si": -2.5, "Si–Ti": -23.6, "Ti–Ti": 1.2}, "shortest_distances_A": {"Si–Si": {"here": 2.36, "in_the_bulk": 2.52}, "Si–Ti": {"here": 2.47, "in_the_bulk": 2.55}, "Ti–Ti": {"here": 2.91, "in_the_bulk": 3.19}}, "roomiest_hole's_distance_to_its_atoms_A": {"here": 2.59, "in_the_bulk": 1.74}}, "clean": {"repeat's_area_A2": 80.5, "excess_volume_A3_per_A2": 0.04, "disturbed_atoms_per_nm2": 29.8, "thickness_of_their_layer_A": 3.9, "change_in_pairs_within_2.99_A_per_nm2": {"Si–Si": 1.2, "Si–Ti": -9.9, "Ti–Ti": 3.7}, "shortest_distances_A": {"Si–Si": {"here": 2.42, "in_the_bulk": 2.52}, "Si–Ti": {"here": 2.44, "in_the_bulk": 2.55}, "Ti–Ti": {"here": 2.93, "in_the_bulk": 3.19}}, "roomiest_hole's_distance_to_its_atoms_A": {"here": 2.03, "in_the_bulk": 1.74}}}, "structure": {"repeat_in_the_plane_A": [[8.2465, 0.0, 0.0], [0.0123, 9.7648, 0.0]], "lower_crystal": {"fills_the_heights_below_A": 0.0, "vectors_A": [[-8.2465, 0.0, 0.0], [-0.0123, -9.7648, 0.0], [-2.0619, -4.3021, 1.0387]], "atoms_A": [["Ti", -2.049, 8.834, 0.52], ["Ti", 0.011, 6.394, 0.518], ["Si", 2.733, 3.386, -0.493], ["Si", 1.404, 4.518, 1.532], ["Si", 1.391, 5.218, -1.585], ["Si", -1.368, 7.568, 2.622]]}, "atoms_between_A": [["Si", 5.509, 6.396, 0.493], ["Si", 3.46, 8.829, 0.514], ["Ti", 0.013, 6.408, 0.53], ["Ti", 6.189, 8.846, 0.548], ["Si", 0.678, 8.865, 0.564], ["Si", 2.749, 6.417, 0.566], ["Si", 1.408, 4.509, 1.503], ["Si", 3.456, 2.061, 1.514], ["Ti", 6.204, 2.087, 1.538], ["Ti", 4.142, 4.516, 1.548], ["Si", 6.861, 4.549, 1.551], ["Si", 0.699, 2.089, 1.562], ["Si", 1.419, 7.557, 2.559], ["Si", 7.59, 0.22, 2.57], ["Ti", 4.137, 7.564, 2.62], ["Si", 4.803, 0.264, 2.627], ["Si", 6.856, 7.584, 2.641], ["Ti", 2.08, 0.237, 2.663], ["Si", 7.614, 3.193, 3.501], ["Si", 5.522, 5.596, 3.531], ["Ti", 0.014, 5.684, 3.599], ["Ti", 2.124, 3.24, 3.607], ["Si", 2.749, 5.699, 3.625], ["Si", 4.841, 3.214, 3.643], ["Ti", 0.053, 8.746, 4.659], ["Si", 5.438, 8.797, 4.67], ["Ti", 6.242, 1.401, 4.703], ["Si", 3.503, 1.383, 4.715], ["Si", 0.696, 1.458, 4.755], ["Si", 2.739, 8.769, 4.834], ["Si", 6.677, 6.903, 5.329], ["Si", 1.428, 6.711, 5.471], ["Si", 3.612, 4.313, 5.498], ["Si", 0.62, 4.233, 5.498], ["Ti", 6.244, 4.468, 5.865], ["Ti", 4.099, 6.901, 5.923], ["Si", 7.644, 2.475, 6.736], ["Ti", 2.135, 2.663, 6.808], ["Si", 6.848, 0.222, 6.847], ["Si", 1.505, 0.118, 6.859], ["Ti", 4.171, 0.108, 6.872], ["Si", 4.827, 2.597, 6.926], ["Si", 8.06, 7.949, 7.031], ["Si", 1.902, 5.192, 7.372], ["O", 6.705, 5.215, 7.68], ["O", 3.31, 6.072, 7.73], ["O", 4.447, 8.107, 7.744], ["Ti", 8.045, 6.085, 8.801], ["Ti", 6.327, 3.732, 8.813], ["Ti", 6.208, 8.491, 8.843], ["Si", 2.759, 1.121, 8.869], ["Ti", 0.056, 1.296, 8.887], ["Si", 5.628, 1.221, 8.922], ["Si", 3.606, 3.496, 8.943], ["Si", 3.603, 7.202, 8.943], ["Si", 0.817, 3.726, 9.011], ["Si", 0.979, 8.573, 9.025], ["O", 5.134, 6.669, 9.561], ["Ti", 4.286, 5.027, 10.909], ["Ti", 4.193, 0.151, 10.912], ["Si", 1.506, 5.063, 10.925], ["Ti", 2.189, 2.58, 10.935], ["Si", 7.007, 0.079, 10.954], ["Si", 7.658, 7.441, 10.973], ["Ti", 2.19, 7.484, 10.978], ["Si", 7.06, 4.95, 10.985], ["Si", 1.457, 0.151, 10.993], ["Si", 7.631, 2.507, 11.003], ["Si", 4.967, 2.574, 11.012], ["Si", 4.921, 7.51, 11.155], ["Ti", 0.118, 3.859, 13.024], ["Si", 2.901, 3.85, 13.031], ["Si", 3.515, 1.402, 13.034], ["Ti", 6.307, 6.299, 13.034], ["Ti", 6.3, 1.409, 13.04], ["Ti", 0.128, 8.727, 13.04], ["Si", 3.512, 6.275, 13.043], ["Si", 0.85, 6.287, 13.051], ["Si", 2.921, 8.733, 13.069], ["Si", 0.836, 1.413, 13.07], ["Si", 5.58, 3.857, 13.075], ["Si", 5.631, 8.768, 13.141], ["Ti", 4.237, 2.689, 15.12], ["Ti", 4.247, 7.565, 15.124], ["Si", 1.464, 7.564, 15.126], ["Ti", 2.19, 5.123, 15.128], ["Si", 7.032, 2.678, 15.13], ["Si", 7.655, 5.117, 15.13], ["Si", 1.459, 2.689, 15.131], ["Ti", 2.18, 0.247, 15.131], ["Si", 4.967, 5.123, 15.134], ["Si", 7.646, 0.237, 15.133], ["Si", 7.043, 7.56, 15.135], ["Si", 4.944, 0.251, 15.15]], "upper_crystal": {"fills_the_heights_above_A": 16.169, "vectors_A": [[0.0062, 4.8824, 0.0], [-8.2465, 0.0, 0.0], [4.1222, -1.1683, 2.0842]], "atoms_A": [["Ti", 6.31, 3.959, 17.212], ["Ti", 8.368, 1.519, 17.211], ["Si", 11.768, -0.923, 17.212], ["Si", 9.087, -0.923, 17.212], ["Si", 11.151, 1.518, 17.211], ["Si", 5.585, 1.518, 17.211]]}}, "notes_on_the_results": {"doubts": ["The host has changed its form, which the added resistance includes. With the guests taken out again, r²SCAN relaxes it to 2.88 eV a repeat above the clean form, where it has 2.0 fΩ m² against the clean form's 2.01.", "Fewer than two of the independent searches ended on a form that r²SCAN puts within 0.03 J/m² of this one, so a lower one may well exist."]}, "run_times": ["search for the boundary's low forms, on the learned potentials PET-MAD-XS and PET-MAD, 5 runs: 5,463 to 5,531 s each on 32 vCPUs (AMD EPYC).", "anneals by molecular dynamics, and relaxations with a learned potential, and not DFT (188 atoms): 797 s on one shared H100.", "r²SCAN relaxation of a form of the boundary, in our DFT code, 19 runs (188 atoms): 183 to 466 s each on 16 vCPUs (AMD EPYC, AMD EPYC 9755, Intel Xeon, Intel Xeon 6975P-C, Intel Xeon Platinum 8488C).", "r²SCAN single points of the grains' perfect crystals, in our DFT code, 2 runs (6 atoms): 7 to 14 s each on one H100.", "r²SCAN relaxation of the clean boundary, in our DFT code (180 atoms): 10 s on one H100.", "relaxations of the guest in the perfect crystal's holes, on the learned potential PET-MAD (145 atoms): 137 s on 32 vCPUs (AMD EPYC).", "r²SCAN relaxation of the guest in the perfect crystal, in our DFT code, 3 runs (145 atoms): 128 to 206 s each on 16 vCPUs (AMD EPYC, Intel Xeon, Intel Xeon 6975P-C).", "r²SCAN single point of the perfect supercell, in our DFT code (144 atoms): 43 s on 16 vCPUs (AMD EPYC).", "r²SCAN single point of the guest in the perfect crystal, in our DFT code (145 atoms): 59 s on one H100.", "r²SCAN single point of the perfect supercell, in our DFT code (144 atoms): 47 s on one H100.", "PBEsol relaxation of the bulk, in our DFT code (6 atoms): 30 s on 16 vCPUs (AMD EPYC).", "PBEsol single point of the guest in the perfect crystal, in our DFT code (145 atoms): 34 s on one H100.", "PBEsol single point of the perfect supercell, in our DFT code (144 atoms): 27 s on one H100.", "RPBE relaxation of the bulk, in our DFT code (6 atoms): 29 s on 16 vCPUs (AMD EPYC).", "RPBE single point of the guest in the perfect crystal, in our DFT code (145 atoms): 33 s on one H100.", "RPBE single point of the perfect supercell, in our DFT code (144 atoms): 27 s on one H100.", "r²SCAN single point of the bicrystal with its guests, in our DFT code (188 atoms): 43 s on one H100.", "PBEsol single point of the bicrystal with its guests, in our DFT code (188 atoms): 29 s on one H100.", "PBEsol single points of the grains' perfect crystals, in our DFT code (6 atoms): 14 s on one H100.", "RPBE single point of the bicrystal with its guests, in our DFT code (188 atoms): 30 s on one H100.", "RPBE single points of the grains' perfect crystals, in our DFT code (6 atoms): 13 s on one H100.", "r²SCAN single point of the bicrystal, in our DFT code (180 atoms): 41 s on one H100.", "PBEsol single point of the bicrystal, in our DFT code (180 atoms): 22 s on one H100.", "RPBE single point of the bicrystal, in our DFT code (180 atoms): 25 s on one H100.", "r²SCAN transmission in our DFT code, 3 runs (258 to 262 atoms): 97 to 109 s each on one H100.", "PBEsol transmission in our DFT code, 2 runs (258 to 262 atoms): 84 to 94 s each on one H100.", "LAK transmission in our DFT code, 2 runs (258 to 262 atoms): 111 to 116 s each on one H100.", "r²SCAN relaxation of the boundary with its guests taken out again, in our DFT code (180 atoms): 16 s on one H100."]}